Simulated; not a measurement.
{"formula": "Ca(OH)2", "space_group": "P-3m1", "property": "the elastic constants, and the bulk, shear and Young's moduli", "method": {"name": "small strains, starting from the crystal as relaxed in revPBE+D3", "program": "our DFT code", "run_in": "revPBE+D3", "as_run": ["Our DFT code strained the relaxed crystal, in revPBE+D3."], "by_quantity": ["bulk modulus: revPBE+D3, Hill's mean"], "in_general": "The cell is strained slightly along each independent direction, its atoms are relaxed, and the elastic constants are read from the stresses, in the ground state's own method and magnetic order. The moduli are Hill's means for a dense polycrystal at 0 K. They say how a perfect crystal gives at first, and nothing of when it yields or breaks. Our DFT code, VASP or ABINIT gives the forces and stresses, and our own scripts fit the constants to them. Outside our DFT code they also relax the atoms, and they correct VASP's stress for its cutoff."}, "notes": ["Our DFT code strained the relaxed crystal, in revPBE+D3."], "structure": {"cell": {"a": 3.602, "c": 4.726}, "sites": [["Ca", "1a", 0, 0, 0], ["O", "2d", "1/3", "2/3", 0.242], ["H", "2d", "1/3", "2/3", 0.447]], "relaxed_in": "revPBE+D3", "starting_structure": "a measured one from the Crystallography Open Database"}, "values": {"bulk_modulus_in_GPa": 41, "shear_modulus_in_GPa": 25, "Young's_modulus_in_GPa": 63}, "notes_on_the_results": {"notes": ["Elastic constants in GPa (atoms relaxed under strains of about 1%, x along a and y in the plane of a and b): C₁₁ = 104, C₁₂ = 31.8, C₁₃ = 15.2, C₃₃ = 56.0, C₄₄ = 16.7, C₁₄ = −2.0.", "A polycrystal, by Hill's mean: bulk modulus 40.7 GPa, shear modulus 25.4 GPa, Young's modulus 63.2 GPa, Poisson's ratio 0.24."]}, "run_times": {"this_calculation": ["Our DFT code, revPBE+D3 relaxation in a fixed cell for the elastic constants, 5 runs (5 atoms, 384 k-points): from 1 s (1 step) to 7 s (5 steps) on 4 vCPUs (Intel Xeon), summing to 29 s."]}}